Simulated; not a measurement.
{"property": "binding of a point defect to a dislocation", "host": "BAs", "host_structure": "zinc-blende", "dislocation": "90° Shockley partial", "burgers_vector": "1/6⟨112⟩, 1.95 Å long", "line": "⟨110⟩", "glide_plane": "{111}", "core": "B core", "form": "glide set, with the double-period reconstruction", "defect": "Si in place of B", "series": ["Substitutes for B, and its vacancy, at the 90° Shockley partial (B core; double period) in BAs, by defect", "Si in place of B at the dislocations of BAs, by dislocation"], "definition": "The defect's energy in the perfect crystal less that at its best place found at the core, each over the same cell without it, so that a positive value means attraction. The defect is defined by the atoms added and removed, and may take any shape. The main value has the Fermi level at the middle of each method's own gap, and on each side the charge that HSE06 makes stable there, among those found. The cores' own bands keep their filling.", "cell": "A periodic cell of 576 atoms, 13.5 Å long along the line, has two straight dislocations of opposite sign, joined by a ribbon of intrinsic stacking fault. Each lies 17 Å from the nearest other, and the cell was strained to cancel its mean stress, except along the line. The two cores are chemically unlike, and can carry opposite charges, which shifts each one's electrostatic potential. One dislocation takes the defect.", "method": "Plane-wave PAW DFT in our DFT code, at 0 K, with no vibrations or spin–orbit coupling. Every run has a cutoff of 330 eV (the middle of its fade, and below the program's default for many elements), with our DFT code's larger frozen core for As, and Gaussian smearing of 0.01 eV. r²SCAN relaxed the structures, at its own lattice. The values in HSE06 and a dielectric-dependent r²SCAN hybrid (10.7% exact exchange, which is 1/ε∞ in r²SCAN) are single points on those. Each supercell's energy follows our DFT code's search for lower electronic states, magnetic ones included. The reference is a perfect supercell of 576 atoms with the same length along the line. Forces are under 0.02 eV/Å, at the k-point (¼, ¼, ¼). Charged cells have Kumagai and Oba's correction, with r²SCAN's static permittivity (a mean of 9.4), and the two cells are aligned by the potential at the atoms farthest from the cores. A charge counts only where our own test finds its carriers bound to the defect, and not spread through the cell or along a core. A carrier that only a hybrid's own relaxation would trap is missed.", "search": "At the core the learned potential PET-MAD made 66 relaxations, from unlike sites and from random leaps. At each charge of the main search another learned potential relaxed 46 starts. DFT relaxed 11 structures: the lowest of those and some sites picked for their strain or bonding, and at other charges its own lowest and some with a bond opened. The perfect crystal was searched likewise, with 3 in DFT.", "known_errors": "This kind of calculation missed its small check against measurements. In Si, r²SCAN binds neutral O 44% and neutral B 90% more strongly than measured, and neutral Au 53% more weakly, though measurements average over sites. A weaker check of sites, mostly against images of nitride alloys, passed with 9 of 10: in eight cases in GaN, AlN and diamond (four from one experiment) r²SCAN puts the solute on the observed side of the core, as its size alone would, and in GaN it picks the dislocation that gathers more Al, but not the one that gathers more Mg. Binding energies in other hosts, and the charge levels, are unchecked. In 15 repeats, a cell with 1.8 times the atoms changed r²SCAN's binding by 0.025 eV (3%) on average, and by up to 0.08 eV (20%) for a charged dopant in GaAs. In 5, a longer line changed it by 0.016 eV (1%) on average. In 29 random cases, two searches from different seeds, one twice as wide and neither with exchanges of atoms, gave main values within 0.05 eV in 25. For a vacancy and an interstitial in SiC they differed by 0.6 and 0.7 eV (19 and 66%). In 6 cases the energy at some charge differed by over 0.1 eV, so the other charges and the levels are less sure. On 67 bindings in 14 semiconductors, r²SCAN in VASP differed by 0.024 eV (2%) on average, and at most by 0.18 eV (43%), for Cu in InP. That leaves out five in which VASP ended in another spin state, and those in which it gave no value. In 58 tests of r²SCAN, PBEsol and RPBE on small cells, these settings gave forces within 0.5% of those at 600 eV with the default cores.", "doubts": ["A charged defect's binding here includes the electrostatic potential of a charged line, which depends on the distance to the other core, and in a real crystal on its screening.", "Some of these results are doubtful; see the notes after them."], "charge": {"at_the_core": 1, "in_the_perfect_crystal": 1}, "binding_energy_eV": {"r²SCAN": 1.51, "HSE06": 1.57, "dielectric-dependent r²SCAN hybrid": 1.55}, "agreement": "All find attraction. They span 0.06 eV, or 4% of their mean size.", "by_charge": {"+1": {"r²SCAN at the core": "1 B + 3 As at 2.01–2.37 Å, 0.0 μB", "r²SCAN in the perfect crystal": "4 As at 2.28 Å, 0.0 μB", "binding_eV": {"r²SCAN": 1.51, "HSE06": 1.57}}, "0": {"r²SCAN at the core": "changes the other dislocation's bonds, probably by passing carriers to it", "r²SCAN in the perfect crystal": "leaves electrons in a band"}, "−1": {"r²SCAN at the core": "changes the other dislocation's bonds, probably by passing carriers to it", "r²SCAN in the perfect crystal": "leaves electrons in a band"}}, "charge_levels": {"about": "Transitions between the charges that count, in eV above the perfect crystal's valence edge, so with no shallow, hydrogen-like ones. HSE06 has only the charges that r²SCAN makes stable, or nearly so, in or near its gap, at the core or in the crystal. The core's are given only within the window in which the clean core stays neutral, as judged by the clean array's bands and by opening a bond to trap two carriers.", "r²SCAN": {"crystal's_gap": 1.4, "in_the_perfect_crystal": "none found", "window": [0.11, 0.54], "at_the_core": "none found", "binding_eV_with_the_Fermi_level_at_the_window's_ends": [1.51, 1.51]}, "HSE06": {"crystal's_gap": 1.84, "in_the_perfect_crystal": "none found", "window": [0.13, 0.98], "at_the_core": "none found", "binding_eV_with_the_Fermi_level_at_the_window's_ends": [1.57, 1.57]}}, "by_place": {"about": "r²SCAN's binding at each unlike place that it relaxed, with the charge +1 there and in the perfect crystal.", "columns": ["x from the core's middle (Å)", "y", "the clean site's volume (% over the crystal's)", "nearest atoms", "binding (eV)"], "rows": [[0.7, 0.1, -6.4, "1 B + 3 As at 2.01–2.37 Å", 1.51], [-0.7, 0.1, -7.5, "1 B + 3 As at 2.01–2.36 Å", 1.45], [-0.1, -2.7, 7.9, "4 As at 2.31–2.35 Å", 1.12], [7.9, -8.4, 0.3, "4 As at 2.28 Å", 0.04, "between the dislocations"], [1.9, 2.9, -7.7, "4 As at 2.22–2.27 Å", -0.07]]}, "structures_in_r²SCAN": {"about": "Of the main states. Atoms are given in Å from the guest, with z along the line, and at the core y normal to {111}. The crystal's nearest neighbours are 2.07 Å apart. A Löwdin charge depends on its basis, and suits only a comparison of the two places.", "clean_core": {"period_ang": 6.77, "in_6.77_ang_of_line": {"rings_of_3_4_5_or_7_atoms": {"5": 4, "7": 8}, "atoms_without_their_four_usual_neighbours": {"B bonded to 3 As and 1 B": 4}}, "shortest_and_longest_bonds_ang": {"B–As": [2.0, 2.22], "B–B": [1.79, 1.79]}, "least_and_greatest_bond_angle_deg": [91, 134]}, "at_the_core": {"ang_from_the_core's_middle": 0.7, "side": "level with its middle", "clean_site's_Voronoi_volume_percent_over_the_crystal's": -6.4, "clean_site's_neighbours": {"As": 3, "B": 1}, "electron's_potential_energy_at_the_clean_site_over_the_far_atoms'_eV": 0.92, "nearest_atoms": "1 B + 3 As at 2.01–2.37 Å", "ang_off_its_site": 0.06, "host_atoms_that_moved_over_0.3_bonds": 0, "Lowdin_charge_e": 0.38, "moment_added_to_the_cell_muB": 0.0, "charge_correction_eV": 0.09, "atoms": ["Si 0.00 0.00 0.00", "B 1.85 0.05 -0.78", "As -1.41 -0.87 -1.52", "As -0.67 2.17 0.58", "As -0.10 -0.83 2.22", "As 2.83 -0.80 0.79", "B 1.86 -0.12 2.47", "As 2.13 2.06 -0.97", "B 1.24 2.81 0.70", "B -0.84 -2.89 -1.11", "B -1.63 2.77 -1.11", "B -3.27 -0.12 -0.94", "As -0.77 2.01 -2.83", "As 0.35 -3.52 0.61", "B -1.42 0.05 -3.44"]}, "in_the_perfect_crystal": {"nearest_atoms": "4 As at 2.28 Å", "ang_off_its_site": 0.0, "host_atoms_that_moved_over_0.3_bonds": 0, "Lowdin_charge_e": 0.28, "moment_added_to_the_cell_muB": 0.0, "charge_correction_eV": 0.09, "atoms": ["Si 0.00 0.00 0.00", "As 1.08 -0.76 -1.86", "As 1.08 -0.76 1.86", "As -2.15 -0.76 0.00", "As 0.00 2.28 0.00", "B -0.01 0.00 -3.43", "B -0.01 0.00 3.43", "B -2.98 0.00 -1.73", "B -2.98 0.00 1.73", "B -1.00 2.81 -1.72", "B -1.00 2.81 1.73", "B -1.98 -2.82 0.00", "B 2.00 2.80 0.00", "B 2.99 0.00 -1.71", "B 0.99 -2.82 1.71", "B 2.99 0.00 1.71", "B 0.99 -2.82 -1.71"]}}, "notes_on_the_results": {"doubts": ["In r²SCAN the clean cell would itself take up charge at that Fermi level, so the neutral line isn't the true reference there."]}, "run_times": ["r²SCAN relaxation of the host alone in the dipole's cell, with a search for lower electronic states, in our DFT code (576 atoms): 20 s on one H100.", "a search of a defect's sites and shapes, with the learned potential PET-MAD, 2 runs (576 atoms): 202 to 227 s each on 16 vCPUs (AMD EPYC, Intel Xeon).", "r²SCAN relaxation of the defect in the dipole's cell, with a search for lower electronic states, in our DFT code, 11 runs (576 atoms): 21 to 52 s each on one H100.", "relaxations with a learned potential, and not DFT, 6 runs (576 atoms): 5 to 11 s each on one shared H100.", "HSE06 single point of the defect in the dipole's cell, with a search for lower electronic states, in our DFT code (576 atoms): 34 s on one H100.", "HSE06 single point of the host alone in the dipole's cell, with a search for lower electronic states, in our DFT code (576 atoms): 34 s on one H100.", "r²SCAN relaxation of carriers that the clean core traps, in the dipole's cell, with a search for lower electronic states, in our DFT code, 2 runs (576 atoms): 23 to 40 s each on one H100.", "dielectric-dependent r²SCAN hybrid single point of the defect in the dipole's cell, with a search for lower electronic states, in our DFT code (576 atoms): 47 s on one H100.", "dielectric-dependent r²SCAN hybrid single point of the host alone in the dipole's cell, with a search for lower electronic states, in our DFT code (576 atoms): 42 s on one H100.", "r²SCAN relaxation of the host alone in the perfect supercell, with a search for lower electronic states, in our DFT code (576 atoms): 20 s on one H100.", "r²SCAN relaxation of the defect in the perfect supercell, with a search for lower electronic states, in our DFT code, 3 runs (576 atoms): 20 to 30 s each on one H100.", "HSE06 single point of the defect in the perfect supercell, with a search for lower electronic states, in our DFT code (576 atoms): 36 s on one H100.", "HSE06 single point of the host alone in the perfect supercell, with a search for lower electronic states, in our DFT code (576 atoms): 38 s on one H100.", "dielectric-dependent r²SCAN hybrid single point of the defect in the perfect supercell, with a search for lower electronic states, in our DFT code (576 atoms): 45 s on one H100.", "dielectric-dependent r²SCAN hybrid single point of the host alone in the perfect supercell, with a search for lower electronic states, in our DFT code (576 atoms): 47 s on one H100."]}